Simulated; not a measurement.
{"formula": "SrAl2Sn2", "space_group": "I4/mmm", "property": "band gap", "method": {"name": "HSE06, without phonons or spin–orbit coupling", "program": "dft", "known_error": "In our tests HSE06 closed several narrow gaps, of up to 0.3 eV, and an optical one of 0.75 eV. A zero can also be false where the real crystal has a lower symmetry."}, "caution": "The crystal's structure or ground state is in some doubt; see the notes after the results.", "values": {"band_gap_eV": 0.0, "band_gap_with_spin_orbit_eV": null}, "structure": {"cell": {"a": 5.031, "c": 10.449}, "sites": [["Sr", "2a", 0, 0, 0], ["Al", "4e", 0, 0, 0.3765], ["Sn", "4d", 0, 0.5, 0.25]], "relaxed_in": "r²SCAN", "starting_structure": "a calculated one from the Alexandria database"}, "ground_state": {"method": "r²SCAN", "program": "dft", "energy_above_hull_meV_per_atom": 93, "band_gap_eV": 0.0, "band_gap_with_spin_orbit_eV": 0.0, "magnetic_order": "none"}, "notes_on_the_results": {"notes": ["HSE06 with spin–orbit coupling wasn't run, since so plain a metal would have no gap with it either.", "The remaining notes are on the crystal's structure and ground state.", "Another structure of this formula, one built by analogy with a form of SrAl₂Ge₂, in space group P-3m1, lies 47 meV per atom below the crystal."]}, "run_times": {"this_property": ["HSE06 single point with band energies (5 atoms, 147 k-points, bands at 7 k-points): 13 s on 16 vCPUs (Intel Xeon)."]}}